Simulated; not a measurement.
{"formula": "ScZr2InB", "space_group": "P4/mmm", "property": "Bader charges", "method": {"name": "r²SCAN, with Bader's analysis of the density", "program": "our DFT code", "known_error": "In our tests on over 100 crystals, our DFT code's and VASP's mean charges of an element differed by 0.01 e in the median, and by about 0.3 e at most, in perchlorates, where our DFT code's match a calculation with all the electrons."}, "notes": ["A Bader charge is not an oxidation state: in a salt it's usually smaller, and in an alloy it also counts how the atoms share the space.", "Our own script averages the atoms' charges, and gives any maximum of the density on a bond between two like atoms of a non-metal or metalloid to those atoms.", "Electrons between the atoms, as in an electride, count as an atom's unless the density has a maximum there."], "values": {"mean_charges_e": {"Sc": 1.5, "Zr": 1.34, "In": -1.79, "B": -2.4}, "mean_basin_volumes_Å3": {"Sc": 12.0, "Zr": 17.1, "In": 36.3, "B": 18.5}}, "structure": {"cell": {"a": 4.668, "c": 4.631}, "sites": [["Sc", "1a", 0, 0, 0], ["Zr", "2e", 0, 0.5, 0.5], ["In", "1c", 0.5, 0.5, 0], ["B", "1b", 0, 0, 0.5]], "relaxed_in": "r²SCAN", "starting_structure": "a calculated one from the Alexandria database"}, "ground_state": {"method": "r²SCAN", "program": "our DFT code", "energy_above_hull_meV_per_atom": 58, "magnetic_order": "none"}, "run_times": {"this_property": ["Our DFT code, r²SCAN single point with Bader charges (5 atoms, 864 k-points): 23 s on 4 vCPUs (Intel Xeon)."]}}